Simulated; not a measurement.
{"formula": "NH4MgBr3", "space_group": "P6_3", "property": "orbital make-up of the electronic states", "method": {"name": "r²SCAN+rVV10, with Löwdin's projections of the states", "program": "our DFT code", "known_error": "In our tests on 61 crystals, our DFT code and VASP agreed within 0.05 eV on a centre and 1 point on a share nine times in ten, but another choice of orbitals often changes a share by 10 to 60% of itself, and typically moves a centre by 0.1 eV, or by 0.3 for an early metal's d and 0.7 for a metal's p."}, "notes": ["Our DFT code projects the states on free atoms' orbitals, made orthogonal by Löwdin's method, and our own script averages over energy, so counts and shares are approximate.", "A shell's centre is the mean energy of the middle 80% of its filled states, over all its element's atoms, and its marks are the means around their 10% and 90% points. Its count includes its share of the bonds, so a formally empty shell has one too.", "What a shell has below the lowest energy that is counted, as in the 2s bands of N, O and F, is left out, so its count can be short.", "Energies are from the valence-band top, and states are counted down to −12 eV. A shell may have gaps between its marks, so its centre is a mean and needn't be a level. Weight in a distant band can pull a mark far out, and the centre too.", "The shares of the highest filled and the lowest empty state are means over any states that are degenerate with them. Those within 0.3 eV can differ, since a flatter band nearby can outweigh that state.", "These states are calculated without spin–orbit coupling, which would split Br 4p.", "The remaining notes are on the crystal's structure and ground state.", "The gap in r²SCAN+rVV10 is typically 20 to 30% too narrow, by our tests."], "caution": "Some of these results are doubtful; see the notes after them.", "structure": {"cell": {"a": 7.41, "c": 6.5}, "sites": [["N", "2b", "1/3", "2/3", 0], ["H", "2b", "1/3", "2/3", 0.1576], ["H", "6c", 0.201, 0.6664, 0.9503], ["Mg", "2a", 0, 0, 0.1861], ["Br", "6c", 0.1202, 0.3251, 0.4349]], "relaxed_in": "r²SCAN+rVV10", "starting_structure": "a calculated one from the Alexandria database"}, "values": {"filled_shells": {"N 2p": {"electrons_per_atom": 4.2, "centre_eV": -7.86, "lower_mark_eV": -7.9, "upper_mark_eV": -7.5}, "H 1s": {"electrons_per_atom": 0.5, "centre_eV": -7.86, "lower_mark_eV": -7.9, "upper_mark_eV": -6.7}, "Br 4p": {"electrons_per_atom": 5.7, "centre_eV": -1.17, "lower_mark_eV": -2.6, "upper_mark_eV": -0.2}}, "shares_within_0.3_eV_of_the_valence_band_top_percent": {"Br 4p": 98, "N 2p": 1, "the rest": 1}, "shares_within_0.3_eV_of_the_conduction_band_bottom_percent": {"H 1s": 27, "Br 4p": 6, "the rest": 67}, "shares_of_the_highest_filled_state_percent": {"Br 4p": 98, "N 2p": 1, "the rest": 1}, "shares_of_the_lowest_empty_state_percent": {"H 1s": 27, "Br 4p": 5, "the rest": 68}}, "ground_state": {"method": "r²SCAN+rVV10", "program": "our DFT code", "energy_above_hull_meV_per_atom": 8, "magnetic_order": "none"}, "notes_on_the_results": {"notes": ["The rest of the states lies in shells that aren't named, such as most elements' outer s, or in no orbital, as between the atoms. At the conduction-band bottom it is so large that the named shells are a poor description. Most metals' empty p shells aren't projected on, so their neighbours' counts and shares take in part of that weight.", "The remaining notes are on the crystal's structure and ground state.", "The crystal's relaxation moved far from the starting structure."]}, "run_times": {"this_property": ["Our DFT code, r²SCAN+rVV10 single point with density of states (18 atoms, 4×4×4 k-mesh, 9×9×9 k-mesh for the density of states): 14 s on 16 vCPUs (AMD EPYC)."]}}